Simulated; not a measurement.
{"formula": "SrWO4", "space_group": "I4_1/a", "property": "point defect", "of": {"defect": "Sr on W's site"}, "method": {"name": "DD-RSH-CAM supercell at one k-point, with the atoms held where r²SCAN left them after a search in PBEsol, and corrected for its size", "program": "VASP 6.6.1, with our DFT code for the band gap and the permittivities, and pydefect 0.10.1 for the correction", "known_error": "This sort of defect wasn't checked systematically, but donors' levels deeper than 0.1 eV were 0.4 eV from measured ones on average, and anion vacancies' 0.2 eV."}, "notes": ["Charges from +2 to −4 were calculated, in a supercell of 60 atoms whose images lie 10.5 Å apart. There, at one k-point, VASP relaxed 24 defect structures with PBEsol, and then, with r²SCAN, the best at each charge that the defect held. A relaxation stops, often at its first step in the second functional, once it is predicted to gain under 4 meV more in the first or 8 meV in the second, and that gain is counted. One that runs out of steps may have up to 50 meV left. The size correction (after Kumagai and Oba) uses a static permittivity of 7.6 to 9.2 by axis.", "This Sr has no valence electron left to give once the defect's charge is −4, so at 0 the further holes are on the host's atoms, some of which may have formed a new bond. Only the nearest neighbours are listed, so longer bonds may be left out.", "The remaining notes are on the crystal's structure and ground state.", "In a wide-gap oxide of Ti, V, Nb, Ta, Mo or W, the gap in r²SCAN is typically 0 to 15% below the measured edge of absorption, by our tests."], "caution": "Some of these results are doubtful; see the notes after them.", "values": {"host_band_gap_eV": 7.92, "stable_charges": null, "transition_levels": [{"charges": "0/-1", "above_valence_band_eV": 3.29, "below_conduction_band_eV": 4.63}, {"charges": "-1/-3", "above_valence_band_eV": null, "below_conduction_band_eV": null}, {"charges": "-3/-4", "above_valence_band_eV": 4.49, "below_conduction_band_eV": 3.43}]}, "structure": {"origin_choice": 2, "cell": {"a": 5.431, "c": 11.936}, "sites": [["Sr", "4a", 0, 0.25, 0.125], ["W", "4b", 0, 0.25, 0.625], ["O", "16f", 0.1411, 0.015, 0.7076]], "relaxed_in": "r²SCAN", "starting_structure": "a calculated one from the Materials Project"}, "ground_state": {"method": "r²SCAN", "program": "our DFT code", "energy_above_hull_meV_per_atom": 0, "magnetic_order": "none"}, "notes_on_the_results": {"notes": ["VASP then ran DD-RSH-CAM on six of the defect's structures and on the perfect cell, with the atoms held. Those are the states that were stable in r²SCAN or might become so, and the hybrid hasn't tested any other charge. The valence-band top is the perfect cell's highest level, moved by r²SCAN's step from its k-point to the true top, and the gap of 7.9 eV is DD-RSH-CAM's by our DFT code. These values leave out spin–orbit coupling, which narrows the ground state's gap by 0.05 eV. DD-RSH-CAM's share of exact exchange falls from 100% at short range to 30% at long range, which is the inverse of the crystal's electronic permittivity, and is half way between at 0.3 Å. Where a band edge is made of d levels whose shell isn't full, DD-RSH-CAM's gap can be far too wide: by 1 to 3 eV in the monoxides from MnO to NiO (Liu et al., 2020, J. Phys.: Condens. Matter 32, 015502). In our tests it is 0.7 eV too wide in TiO₂, whose shell is empty, and in LiCoO₂, whose cobalt has no moment, it is 6.5 eV where HSE06 gives 4.2.", "The study in r²SCAN has these doubts. The closed shell at a charge of −2 came out unstable beside a stable open one, from whose structure it wasn't started. So a lower form or spin of it may have been missed, and its energy and levels aren't settled. That charge may be the lowest in mid-gap, so the energy there isn't settled. By this method a hole also traps itself in the perfect crystal, by 0.54 eV, so no more than the rest of its depth binds it to the defect. The hybrid ran only on its structures, so a level beside a charge of −2 isn't settled here either.", "As the Fermi level rises through the gap, the defect's charge seems to go from 0 to −1, then −3, then −4. (0/−1) lies 3.29 eV above the valence-band top and 4.63 eV below the conduction-band bottom. (−1/−3) isn't settled, and came out 4.44 eV above the valence-band top and 3.49 eV below the conduction-band bottom. It takes more than one electron at once (negative U), and there the charge −2 lies 0.17 eV higher. (−3/−4) lies 4.49 eV above the valence-band top and 3.43 eV below the conduction-band bottom. No positive state was found to be stable in the gap.", "Counting from the valence-band top, the study from r²SCAN's energies, in HSE06's gap of 6.0 eV, has (0/−1) at 2.14 eV; (−1/−3) unsettled at 2.86 eV; (−3/−4) at 3.31 eV. That puts (0/−1) 3.91 eV and (−3/−4) 2.74 eV below HSE06's conduction-band bottom. Not all of that study's levels are settled.", "At a charge of −4, it has 8 O at 2.38 to 2.83 Å, where W had 4 O at 1.79 Å, and 4 O atoms have moved 0.7 Å away from the defect's site. At a charge of −3, with one unpaired electron and 88% of the atoms' spin on two O, it has 7 O at 2.36 to 2.84 Å, where W had 4 O at 1.79 Å, and 4 O atoms have moved 0.7 to 0.8 Å away from the defect's site. At a charge of −1, with one unpaired electron and 68% of the atoms' spin on one O, it has 6 O at 2.30 to 2.61 Å, where W had 4 O at 1.79 Å, and lies 0.4 Å off the site, and one O atom has moved 2.0 Å off its site. At a charge of 0, it has 6 O at 2.28 to 2.63 Å, where W had 4 O at 1.79 Å, and lies 0.5 Å off the site, and one O atom has moved 2.0 Å off its site.", "At a charge of 0, DD-RSH-CAM leaves a force of 3.2 eV/Å, net of any in the perfect cell, on an atom, so that state might gain up to some tenths of an eV by relaxing. The study in r²SCAN traps a hole 3.31 eV from the valence-band top, at a charge of −3. Methods can differ by half an eV or more on such a carrier, even on one structure.", "At a charge of +1, r²SCAN's own state would be stable. It is left out, since this method can't put a further hole's energy on the same footing as the trapped first one's, so the defect may well turn positive."]}, "run_times": {"this_property": ["Our DFT code, r²SCAN DFPT permittivity and Born charges with their ground state (12 atoms, 75 k-points): 42 s on 16 vCPUs (Intel Xeon).", "Our DFT code, RPA@r²SCAN dielectric matrix at one q-point with its ground state (12 atoms, 4 k-points, 734 empty bands, 150 eV screening cutoff): 16 s on 16 vCPUs (AMD EPYC).", "Our DFT code, DD-RSH-CAM single point (12 atoms, 32 k-points): 24 s on 16 vCPUs (Intel Xeon).", "Our DFT code, DD-RSH-CAM's screened stand-in single point with band energies (12 atoms, 32 k-points, bands at 1 k-point): 44 s on 16 vCPUs (Intel Xeon).", "Our DFT code, r²SCAN single point (12 atoms, 75 k-points): 4 s on 4 vCPUs (AMD EPYC).", "Our DFT code, HSE06 single point with band energies (12 atoms, 32 k-points, bands at 1 k-point): 25 s on 16 vCPUs (AMD EPYC).", "Our DFT code, r²SCAN single point with band energies (12 atoms, 128 k-points, bands at 4 k-points): 10 s on 4 vCPUs (Intel Xeon).", "Our DFT code, r²SCAN DFPT Γ-point phonons, permittivity and Born charges with their ground state (12 atoms, 75 k-points): 3.2 min on 16 vCPUs (AMD EPYC).", "pydefect, finite-size charge corrections, 37 runs: 2 to 3 s each on 4 vCPUs (AMD EPYC), summing to 84 s.", "Its runs, timed or not, include those on the perfect crystal, and the semilocal search for the defect's structures."]}}